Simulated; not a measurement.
{"formula": "C7H8CuIN2O", "space_group": "P-1", "property": "magnetic ground state among collinear orders", "method": {"name": "r²SCAN+rVV10", "program": "dft", "known_error": "On insulators without a U in our tests, it told rightly whether a magnet has a net moment or is an antiferromagnet in 124 of 135, missed measured ordered moments by 0.4 μB on average, and gave an order to 9 of 22 that really have none. Its competing phases and elements may have used one too. Put on one zero, their energies agreed within 0.13 meV per atom in nine of ten, but about one magnetic run in fifty ended in another state."}, "notes": ["The values leave out spin–orbit coupling.", "r²SCAN binds monovalent Cu in halides too weakly against divalent Cu and the metal, by 0.3 to 0.5 eV for each Cu atom in our tests against measurement. So it makes the real CuCl, CuBr and CuI unstable, and halides with less Cu too stable.", "r²SCAN+rVV10 puts Cu's and Ag's filled d levels too high, so such a compound's gap is typically 0.6 to 1.1 eV too narrow, and can close."], "values": {"magnetic_order": "none", "kind_of_order_is_decided_in_this_method": true, "net_moment_μB_per_formula_unit": 0.0}, "structure": {"cell": {"a": 7.392, "b": 7.89, "c": 8.77, "alpha": 111.71, "beta": 99.87, "gamma": 107.61}, "sites": [["N", "2i", 0.1653, 0.133, 0.4091], ["N", "2i", 0.2528, 0.6338, 0.706], ["H", "2i", 0.0388, 0.7447, 0.1802], ["H", "2i", 0.104, 0.6895, 0.52], ["H", "2i", 0.205, 0.2725, 0.9099], ["H", "2i", 0.1276, 0.2538, 0.6997], ["H", "2i", 0.1907, 0.0747, 0.0474], ["H", "2i", 0.3607, 0.881, 0.1373], ["H", "2i", 0.3907, 0.1286, 0.5404], ["H", "2i", 0.396, 0.6018, 0.9113], ["Cu", "2i", 0.3073, 0.4264, 0.5296], ["C", "2i", 0.0034, 0.9829, 0.7138], ["C", "2i", 0.0784, 0.2034, 0.7922], ["C", "2i", 0.1209, 0.8868, 0.7748], ["C", "2i", 0.1529, 0.7315, 0.6574], ["C", "2i", 0.2031, 0.9479, 0.9514], ["C", "2i", 0.2991, 0.842, 0.0017], ["C", "2i", 0.3191, 0.6858, 0.8763], ["O", "2i", 0.2599, 0.0246, 0.4586], ["I", "2i", 0.3392, 0.5466, 0.2857]], "relaxed_in": "r²SCAN+rVV10", "starting_structure": "a measured one from the Crystallography Open Database"}, "ground_state": {"method": "r²SCAN+rVV10", "program": "dft", "energy_above_hull_meV_per_atom": 277}, "notes_on_the_results": {"notes": ["No moments survive from a start with parallel spins."]}}